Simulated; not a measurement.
{"formula": "Ba2GaSb2", "space_group": "C2/m", "property": "orbital make-up of the electronic states", "method": {"name": "r²SCAN+rVV10, with Löwdin's projections of the states", "program": "our DFT code", "known_error": "In our tests on 61 crystals, our DFT code and VASP agreed within 0.05 eV on a centre and 1 point on a share nine times in ten, but another choice of orbitals often changes a share by 10 to 60% of itself, and typically moves a centre by 0.1 eV, or by 0.3 for an early metal's d and 0.7 for a metal's p."}, "notes": ["Our DFT code projects the states on free atoms' orbitals, made orthogonal by Löwdin's method, and our own script averages over energy, so counts and shares are approximate.", "A shell's centre is the mean energy of the middle 80% of its filled states, over all its element's atoms, and its marks are the means around their 10% and 90% points. Its count includes its share of the bonds, so a formally empty shell has one too.", "Energies are from the Fermi level, and states are counted down to −17 eV. A shell may have gaps between its marks, so its centre is a mean and needn't be a level. Weight in a distant band can pull a mark far out, and the centre too.", "Densities of states are of both spins, and are converged to about 5%, except beside narrow peaks and in dips. Those at the Fermi level are averaged over about 0.1 eV, so beside a steep edge they take in its tail.", "The rest of the states lies in shells that aren't named, such as most elements' outer s, or in no orbital, as between the atoms. Most metals' empty p shells aren't projected on, so their neighbours' counts and shares take in part of that weight.", "The empty d shell of Ba is projected on for the shares, and not for the counts.", "The d shell of Ba is wide enough to take in part of the neighbours' states, so its weight at the Fermi level can be too high.", "These states are calculated without spin–orbit coupling, which would split Ba 5p and Sb 5p."], "values": {"filled_shells": {"Ba 5p": {"electrons_per_atom": 6.0, "centre_eV": -13.88, "lower_mark_eV": -14.2, "upper_mark_eV": -13.5}, "Ga 4s": {"electrons_per_atom": 1.3, "centre_eV": -6.72, "lower_mark_eV": -10.0, "upper_mark_eV": -3.2}, "Ga 4p": {"electrons_per_atom": 2.4, "centre_eV": null, "lower_mark_eV": null, "upper_mark_eV": -0.5}, "Sb 5s": {"electrons_per_atom": 1.7, "centre_eV": -8.98, "lower_mark_eV": -10.2, "upper_mark_eV": -5.5}, "Sb 5p": {"electrons_per_atom": 4.2, "centre_eV": -2.05, "lower_mark_eV": -4.7, "upper_mark_eV": -0.8}}, "states_at_the_fermi_level_per_eV_per_atom": 0.62, "mean_states_per_eV_per_atom_in_ranges_from_the_fermi_level": {"−1.5 to 0 eV": 0.52, "−0.3 to 0 eV": 0.45, "0 to 0.3 eV": 0.55, "0 to 1.5 eV": 0.37}, "shares_at_the_fermi_level_percent": {"Ba 5d": 38, "Sb 5p": 32, "Ga 4p": 17, "Ga 4s": 6, "Sb 5s": 2, "the rest": 6}, "states_at_the_fermi_level_per_eV_per_atom_of_its_element": {"Ba 5d": 0.58, "Ga 4s": 0.19, "Ga 4p": 0.51, "Sb 5s": 0.025, "Sb 5p": 0.5}}, "structure": {"cell": {"a": 12.857, "b": 4.519, "c": 13.156, "beta": 114.35}, "sites": [["Ba", "4i", 0.0786, 0, 0.4117], ["Ba", "4i", 0.3322, 0, 0.8557], ["Ga", "4i", 0.4265, 0, 0.217], ["Sb", "4i", 0.0768, 0, 0.8963], ["Sb", "4i", 0.3285, 0, 0.359]], "relaxed_in": "r²SCAN+rVV10", "starting_structure": "a calculated one from the Alexandria database"}, "ground_state": {"method": "r²SCAN+rVV10", "program": "our DFT code", "energy_above_hull_meV_per_atom": 100, "magnetic_order": "none"}, "notes_on_the_results": {"notes": ["Part of Ga 4p lies far down, among the s bands, which pull its lower mark down to −10.0 eV, and can pull its centre too, which comes out at −3.44 eV, so neither is given as a value.", "Within 1.5 eV of the Fermi level the density of states, per eV and atom and averaged over about 0.1 eV, is highest (0.82) at the lower end of that range. Within 1.5 eV of the Fermi level it is lowest (0.088) at +0.55 eV."]}, "run_times": {"this_property": ["Our DFT code, r²SCAN+rVV10 single point with density of states, 2 runs (10 atoms, 9×9×9 k-mesh, 16×16×16 k-mesh for the density of states): 5.1 to 5.4 min each on 16 vCPUs (Intel Xeon).", "Of these, the runs added for the analysis of the shells (methods run: r²SCAN+rVV10) used 82 vCPU-minutes.", "Of these, the runs added for the analysis of the Fermi level (methods run: r²SCAN+rVV10) used 86 vCPU-minutes.", "A calculation may also rest on runs that weren't added for it."]}}